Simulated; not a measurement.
{"formula": "MgGeTe2", "space_group": "R-3m", "property": "point defect", "of": {"defect": "Mg vacancy"}, "method": {"name": "r²SCAN+rVV10 supercell at one k-point, searched from several starting structures in PBEsol, corrected for its size, and set against HSE06's band edges", "program": "VASP 6.6.1, with our DFT code for the band edges and the permittivity, and pydefect 0.10.1 for the correction"}, "notes": ["At a charge of 0 or above, the vacancy's holes can bond the anions around it in many ways. So further starting structures brought those anions together, or moved one towards the empty site. The most promising new structures, if any, were also relaxed in r²SCAN+rVV10, and count where it finds them clearly lower. A still lower one isn't ruled out."], "caution": "Some of these results are doubtful; see the notes after them.", "structure": {"cell": {"a": 4.226, "c": 20.531}, "sites": [["Mg", "3a", 0, 0, 0], ["Ge", "3b", 0, 0, 0.5], ["Te", "6c", 0, 0, 0.2508]], "relaxed_in": "r²SCAN+rVV10", "starting_structure": "a calculated one from the Alexandria database"}, "values": {"host_band_gap_eV": 0.63, "stable_charges": [0, -1, -2], "transition_levels": [{"charges": "0/-1", "above_valence_band_eV": 0.0, "below_conduction_band_eV": 0.63, "kind": "shallow acceptor"}, {"charges": "-1/-2", "above_valence_band_eV": 0.0, "below_conduction_band_eV": 0.62, "kind": "shallow acceptor"}], "formation_energy_with_fermi_level_at_valence_band_top_eV": {"0": -0.26, "-1": -0.26, "-2": -0.26}, "formation_energy_with_fermi_level_in_mid_gap_eV": -0.89, "growth_for_these_energies": {"favours_the_defect": "most", "chemical_potentials_from_elements_at_0_K_eV": {"Mg": -1.97}, "in_equilibrium_with": ["the phases into which the crystal would decompose, in its place", "solid MgTe from the Materials Project", "solid MgTe₂ from the Materials Project"]}, "opposite_growth": {"chemical_potentials_from_elements_at_0_K_eV": {"Mg": -1.92}, "in_equilibrium_with": ["the phases into which the crystal would decompose, in its place", "elemental Ge", "solid GeTe from Alexandria", "solid MgTe from the Materials Project"], "adds_to_formation_energy_eV": 0.05}}, "ground_state": {"method": "r²SCAN+rVV10", "program": "our DFT code", "energy_above_hull_meV_per_atom": 80, "magnetic_order": "none"}, "notes_on_the_results": {"notes": ["Its formation energy is below zero at every Fermi level, so either the crystal takes up this defect in bulk, or a competing phase that would limit it isn't listed.", "Charges from +2 to −2 were calculated, in a supercell of 48 atoms whose images lie 11.1 Å apart. There, at one mean-value k-point, away from Γ, VASP relaxed twelve defect structures with PBEsol, and then, with r²SCAN+rVV10, the best at each charge that the defect held. A relaxation stops, often at its first step in the second functional, once it is predicted to gain under 4 meV more in the first or 8 meV in the second, and that gain is counted. One that runs out of steps may have up to 50 meV left. The size correction (after Kumagai and Oba) uses a static permittivity of 61 to over 200 by axis.", "Aligned by the mean electrostatic potential, HSE06's valence-band top lies 0.19 eV below r²SCAN+rVV10's, and its conduction-band bottom 0.02 eV above r²SCAN+rVV10's, whose gap is 0.42 eV with the supercell's settings. These values leave out spin–orbit coupling, which narrows the ground state's gap by 0.07 eV. Unless it is said below, a deep level stays put while those edges move, so its depth changes by that edge's shift.", "The level (0/−1) is shallow: no deeper state of its hole was found by a search that began in PBEsol, and a hydrogen-like model with a calculated band mass of 0.87 free-electron masses binds it by under 0.01 eV. The level (−1/−2) is shallow: no deeper state of its hole was found by a search that began in PBEsol, and a hydrogen-like model with a calculated band mass of 0.87 free-electron masses binds it by under 0.01 eV.", "At a charge of −2, its 6 nearest Te (at first 2.97 Å away) move about 0.05 Å outwards.", "These energies put the crystal 80 meV per atom above its competing phases of other formulas, so it is taken as level with them, which narrows the chemical potentials' range or fixes them.", "With the Fermi level at the valence-band top, the formation energy is 1.04 eV at a charge of +2. By these runs that charge is never stable, and in a larger cell the defect may not keep it.", "No growth is in equilibrium with so unstable a crystal. Its own atoms' chemical potentials are on average 0.08 eV higher than those that are used, and one element's may be many times that, which would shift the formation energies, but not the levels.", "The remaining notes are on the crystal's structure and ground state.", "In r²SCAN+rVV10, a gap as narrow as this crystal's is often half the real one, or less."], "on_the_method": {"known_error": "This sort of defect wasn't checked systematically, but donors' levels deeper than 0.1 eV were 0.4 eV from measured ones on average, and anion vacancies' 0.6 eV; formation energies were 0.5 eV off for Schottky and Frenkel pairs, nearly all in halides, and a like calculation of neutral oxygen vacancies was 0.8 eV off."}}, "run_times": {"this_property": ["Our DFT code, r²SCAN single point, 2 runs (4 atoms): 5 s (108 k-points) and 5 s (392 k-points) on 4 vCPUs (AMD EPYC).", "Our DFT code, r²SCAN single point with band energies, 5 runs (4 atoms): from 5 s (242 k-points, bands at 19 k-points) to 9 s (242 k-points, bands at 150 k-points) on 4 vCPUs, summing to 33 s.", "Our DFT code, HSE06 single point with band energies (4 atoms, 196 k-points, bands at 7 k-points): 70 s on 16 vCPUs (Intel Xeon).", "Our DFT code, r²SCAN DFPT Γ-point phonons, permittivity and Born charges with their ground state (4 atoms, 196 k-points, 784-point k-mesh for the density and further k-points of its own for the field's response): 92 s on 4 vCPUs (Intel Xeon).", "Our DFT code, r²SCAN DFPT Γ-point phonons with their ground state (4 atoms, 500 k-points): 17 s on 16 vCPUs (Intel Xeon).", "pydefect, finite-size charge corrections, 7 runs: 2 to 3 s each on 4 vCPUs (AMD EPYC), summing to 15 s.", "Its runs, timed or not, include those on the perfect crystal, and any on an element, but not those behind its hull of competing phases."]}}